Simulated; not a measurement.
{"formula": "Cu2Mn3TiS8", "space_group": "R-3m", "property": "band gap", "method": {"name": "HSE06, without phonons or spin–orbit coupling", "program": "dft", "known_error": "In our tests HSE06 and r²SCAN disagreed on which magnets are half-metals, as on Co₂MnSi and Co₂FeSi, and we have no test of one spin's gap against measurement."}, "notes": ["HSE06 exaggerates a metal's splitting of the spins, and can make a half-metal of one that really has no such gap, or no moments.", "The calculation keeps the crystal's symmetry, so it could miss a gap that needs orbitals or charges to order, or atoms to pair.", "The remaining notes are on the crystal's structure and ground state.", "Without a U, r²SCAN can turn an insulating sulfide or selenide with moments into a metal, as r²SCAN did GaV₄S₈ in our tests, though most such metals had no gap in HSE06 either.", "r²SCAN can give a metal moments that are too large, or that the real one lacks, and can choose the wrong order."], "values": {"band_gap_eV": 0.0, "gap_of_one_spin_eV": 1.04}, "structure": {"cell": {"a": 7.067, "c": 17.031}, "sites": [["Cu", "6c", 0, 0, 0.376], ["Mn", "9d", 0.5, 0, 0.5], ["Ti", "3a", 0, 0, 0], ["S", "6c", 0, 0, 0.244], ["S", "18h", 0.1586, 0.8414, 0.0859]], "relaxed_in": "r²SCAN", "starting_structure": "a calculated one, made by putting other elements into a structure from the Materials Project or the Crystallography Open Database and relaxing it with the learned potential PET-OMat"}, "ground_state": {"method": "r²SCAN", "program": "dft", "energy_above_hull_meV_per_atom": 5, "band_gap_eV": 0.0, "magnetic_order": "ferromagnetic"}, "notes_on_the_results": {"notes": ["It is a half-metal in HSE06: the minority spin has a gap of 1.04 eV, with the Fermi level about 0.4 eV above the gap's lower edge.", "In r²SCAN it isn't a half-metal."]}, "run_times": {"this_property": ["HSE06 single point with band energies, 2 runs (14 atoms, 4×4×4 k-mesh, bands at 4 k-points, spin-polarised): 2.2 to 4.1 min each on 16 vCPUs.", "PBEsol+U single point, 6 runs (14 atoms, 16 k-points, spin-polarised): 5 to 12 s each on 4 vCPUs, summing to 44 s.", "PBEsol+U search for the lowest filling of the orbitals (14 atoms, 16 k-points, spin-polarised, light settings): 8 s on 4 vCPUs (Intel Xeon 6975P-C).", "Together these used 1.7 vCPU-hours."]}}